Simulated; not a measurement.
{"formula": "RbZn13", "space_group": "Fm-3c", "property": "plasma frequency and Fermi velocity", "method": {"name": "r²SCAN", "program": "The DFT code and BoltzTraP2 26.3.1", "known_error": "In our tests on 28 metals, its plasma frequencies missed the measured ones by 13% in the median and were mostly too high, most of all in the magnets Fe and FeSn, at 1.7 and 2.6 times the measured."}, "notes": ["BoltzTraP2 interpolated the bands from 120 irreducible k-points. The sums over the Fermi surface are at 300 K, without spin–orbit coupling. The plasma frequency is Drude's, unscreened. All electrons are taken to have one mean free path λ, which isn't calculated. Correlations that make electrons heavier are left out."], "structure": {"cell": {"a": 12.212}, "sites": [["Rb", "8a", 0.25, 0.25, 0.25], ["Zn", "8b", 0, 0, 0], ["Zn", "96i", 0, 0.1183, 0.1797]], "relaxed_in": "r²SCAN", "starting_structure": "a calculated one from the Materials Project"}, "values": {"plasma_frequency_eV": 3.52, "rms_fermi_velocity_1e5_m_per_s": 7.61, "resistivity_times_mean_free_path_1e-16_ohm_m2": 31.1}, "ground_state": {"method": "r²SCAN", "program": "dft", "energy_above_hull_meV_per_atom": 0, "magnetic_order": "none"}, "notes_on_the_results": {"notes": ["On their own k-mesh, these sums have 0.13 states per eV and atom at the Fermi level."]}, "run_times": {"this_property": ["r²SCAN single point with band energies, 7 runs (28 atoms, 5×5×5 k-mesh): from 10 s (bands at 16 k-points) to 68 s (bands at 320 k-points) on 16 vCPUs (AMD EPYC), summing to 4.5 min.", "BoltzTraP2, band interpolation and Boltzmann transport, 4 runs (28 atoms, 7 bands): from 5 s (29 irreducible k-points) to 6 s (56 irreducible k-points) on 4 vCPUs (Intel Xeon), summing to 22 s.", "Together these used 73 vCPU-minutes."]}}